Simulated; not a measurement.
{"formula": "K2BaZn3F12", "space_group": "R-3m", "property": "Bader charges", "method": {"name": "r²SCAN, with Bader's analysis of the density", "program": "our DFT code", "known_error": "In our tests on over 100 crystals, our DFT code's and VASP's mean charges of an element differed by 0.01 e in the median, and by about 0.3 e at most, in perchlorates, where our DFT code's match a calculation with all the electrons."}, "notes": ["A Bader charge is not an oxidation state: in a salt it's usually smaller, and in an alloy it also counts how the atoms share the space.", "Our own script averages the atoms' charges, and gives any maximum of the density on a bond between two like atoms of a non-metal or metalloid to those atoms.", "Electrons between the atoms, as in an electride, count as an atom's unless the density has a maximum there.", "The remaining notes are on the crystal's structure and ground state.", "Without a U, r²SCAN can turn an insulating oxide or halide with moments into a metal.", "r²SCAN can give a metal moments that are too large, or that the real one lacks, and can choose the wrong order."], "caution": "The crystal's structure or ground state is in some doubt; see the notes after the results.", "values": {"mean_charges_e": {"K": 0.93, "Ba": 1.74, "Zn": 1.67, "F": -0.72}, "mean_basin_volumes_Å3": {"K": 22.1, "Ba": 21.7, "Zn": 7.6, "F": 15.1}}, "structure": {"cell": {"a": 7.492, "c": 16.746}, "sites": [["K", "6c", 0, 0, 0.388], ["Ba", "3a", 0, 0, 0], ["Zn", "9d", 0.5, 0, 0.5], ["F", "18h", 0.1275, 0.8725, 0.1418], ["F", "18h", 0.1389, 0.8611, 0.7239]], "relaxed_in": "r²SCAN", "starting_structure": "a calculated one from the Alexandria database"}, "ground_state": {"method": "r²SCAN", "program": "our DFT code", "energy_above_hull_meV_per_atom": 32, "magnetic_order": "ferromagnetic", "kind_of_order_is_decided_in_this_method": false}, "notes_on_the_results": {"notes": ["The remaining notes are on the crystal's structure and ground state.", "The magnetic order is undecided, since the lowest states are too close to rank with confidence."]}, "run_times": {"this_property": ["Our DFT code, r²SCAN single point with Bader charges (18 atoms, 400 k-points, spin-polarised): 48 s on 16 vCPUs (Intel Xeon)."]}}